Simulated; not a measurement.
{"formula": "Sr2HgOsO6", "space_group": "R3", "property": "Mössbauer parameters", "of": {"nucleus": "189Os"}, "method": {"name": "r²SCAN", "program": "dft", "known_error": "These runs use the DFT code's usual PAW data, as the ground state did."}, "notes": ["The parameters are for atoms at rest. Velocities are for the γ ray of 36.2 keV. The coupling is eQVzz, for the ground level's tabulated quadrupole moment Q of +860 mb (Stone, IAEA, INDC(NDS)-0833, 2021).", "The hyperfine field rests on the calculated magnetic order, leaves out its orbital and dipolar parts, which can be as large, and isn't given as a value. It has hardly been tested at this nucleus, and may be several times off.", "The isomer shift is against a source of ¹⁸⁹Ir, from the density at the nucleus by a straight line that is fitted to the measured shifts of 5 sites. So few sites, none of them in an alloy, make the known error itself unsure, and three of them are complex ions, which we calculated in salts of our own choice. We haven't compared this nucleus's calculated couplings with measured ones.", "Spin–orbit coupling is left out, which can move the gradients at and beside Hg and Os. In our tests it moved some heavy elements' by next to nothing, and Bi's in Bi₂Se₃ by over half.", "The gradients are those of the magnetic state, whose order, uneven filling of the orbitals or slight distortion can give a site a gradient or an asymmetry that the structure's symmetry forbids.", "The gradient at Os depends on how its open d shell is filled, which spin–orbit coupling, left out here, can change. In our tests on four salts of Fe with nearly degenerate d orbitals, the splittings were mostly 1.6 to 3 times too large.", "Where the asymmetry is near 1, the signs and Vzz's axis say little.", "A range runs over a site's atoms, which the magnetic state makes differ.", "The remaining notes are on the crystal's structure and ground state.", "The magnetic orders were compared without spin–orbit coupling, which is strong on Os, and can change which is lowest.", "r²SCAN can choose the wrong magnetic order, or give one to a crystal that really has none."], "caution": "The crystal's structure or ground state is in some doubt; see the notes after the results.", "structure": {"cell": {"a": 5.928, "c": 16.236}, "sites": [["Sr", "3a", 0, 0, 0], ["Sr", "3a", 0, 0, 0.4896], ["Hg", "3a", 0, 0, 0.2134], ["Os", "3a", 0, 0, 0.7975], ["O", "9b", -0.0086, 0.2666, 0.7413], ["O", "9b", 0.0708, 0.6571, 0.5449]], "relaxed_in": "r²SCAN", "starting_structure": "a calculated one from the Alexandria database"}, "values": {"sites": {"Os": {"isomer_shift_mm_per_s": -1.11, "quadrupole_coupling_mm_per_s": {"from": -14.94, "to": -14.46}, "Vzz_1e21_V_per_m2": {"from": -21.0, "to": -20.3}, "asymmetry": {"from": 0.88, "to": 0.91}, "Vzz_axis": "towards a neighbouring O", "contact_hyperfine_field_T": null}}}, "ground_state": {"method": "r²SCAN", "program": "dft", "energy_above_hull_meV_per_atom": 91, "magnetic_order": "antiferromagnetic"}, "notes_on_the_results": {"notes": ["At Os the calculation gives a contact hyperfine field of size 60.1 T.", "By Löwdin's projections in the DFT code, Os's d orbitals hold 5.58 electrons, and dxy + dx²−y² − (dxz + dyz)/2 − dz² is −0.34, with z along the axis of Vzz. These counts move charge from anions to cations, so they compare only between sites with like neighbours, and to about 0.03 electron. A positive imbalance makes Vzz more positive, but uneven p orbitals, which aren't counted, often outweigh it.", "The remaining notes are on the crystal's structure and ground state.", "In its magnetic order, a distortion strains the crystal by up to 0.9% and shifts atoms by up to 0.08 Å, which is averaged out in the structure that is given.", "The ground state's band edges weren't searched for again with spin–orbit coupling, so its gap with that may be too wide.", "Without a U, the gap in r²SCAN of a compound with moments on an open d shell can be several times too narrow."]}, "run_times": {"this_property": ["r²SCAN single point with electric field gradients (40 atoms, 128 k-points, spin-polarised): 8.7 min on 16 vCPUs (Intel Xeon).", "r²SCAN single point (40 atoms, 128 k-points, spin-polarised): 5.8 min on 16 vCPUs (Intel Xeon).", "Together these used 3.9 vCPU-hours."]}}